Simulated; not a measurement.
{"guest": "I", "face": "Ru(10-10)", "about": "I in place of Ru, from the face inwards. That bears on whether it gathers at the face of a growing film of Ru, or is buried in it.", "method": "Plane-wave PAW DFT in VASP 6.6.1, with its usual datasets at 450 eV. rev-vdW-DF2 made the structures, from the proposals of the learned potential PET-MAD. RPBE, BEEF-vdW and r²SCAN+rVV10 are single points on those, with all lengths scaled to each one's own lattice. The face is an ideal one, in a small cell with no other defect, and energies are electronic unless they say otherwise. The slab is Ru60, 10.0 Å thick with its lowest 18 atoms held, in a cell of 0.69 nm² by 23.7 Å. Its k-mesh is 3×3 for structures and 4×4 shifted for energies, which are extrapolated from a Gaussian smearing of 0.2 eV, and have a dipole correction. The slab's runs have no spin, and each state was tested for a magnet from one start in rev-vdW-DF2. Against rev-vdW-DF2's, lengths are +0.9% in RPBE, +0.8% in BEEF-vdW, -0.3% in r²SCAN+rVV10. The guest is counted from HI less ½ H2, in the gas, and the atom that it replaces from solid Ru.", "search": "One Ru atom was replaced in each of 4 of its planes. At each site, PET-MAD relaxed 32 starts up to 1.5 Å off the site, and DFT the lowest one or two that stayed within 2.4 Å of it and left the other atoms on theirs. Any structure in which whole planes of the film had slid was set aside, even if lower, since these values are for the unfaulted film. The guest may be lower between the atoms, on top of the face, or where a neighbour has filled the site, none of which is sought here, and nor is any barrier.", "known_errors": ["Our check against measurements, mostly quoted ones, had only lone atoms in pure metals, with no halogen and only two on a lattice site. It added the interstitials' zero-point energies. For the deepest H's energy against the enthalpy of solution in the bulk, in 14 cases (H), rev-vdW-DF2 was off by a mean 0.11 eV (24% of their mean size), and by 21% in the changes between them, which met our mark. The first figure is 42% in RPBE, 52% in BEEF-vdW and 23% in r²SCAN+rVV10. For the face's state against the deepest, beside the enthalpy of segregation, in 15 cases (C, S, Si and H), rev-vdW-DF2 was off by a mean 0.29 eV (23% of their mean size), and by 56% in the changes between them, which missed our mark. The first figure is 25% in RPBE, 25% in BEEF-vdW and 30% in r²SCAN+rVV10. Those on a lattice site were off by 0.70 eV (50%) and 0.75 eV (79%), against measurements that we had marked beforehand as weak.", "In random samples, the differences between a case's states and tops moved by a mean 0.01 eV (1% of their mean size) and at most 0.10 eV, in 174 cases, with two more k-points each way in rev-vdW-DF2. Lone atoms' formation energies then moved by a mean 0.01 eV (1% of their mean size) and at most 0.14 eV, in 171 cases. The Bader charges' grid wasn't tested.", "Our DFT code, a second code with its own datasets, differed on the energies between states and tops by a mean 0.02 eV (1% of their mean size) and at most 0.14 eV, in 122 cases, and in r²SCAN+rVV10 by a mean 0.02 eV (1% of their mean size) and at most 0.15 eV, in 122 cases. It didn't repeat the formation energies.", "On lattice sites, a larger slab moved those differences in rev-vdW-DF2 by a mean 0.11 eV (13% of their mean size) and at most 0.53 eV, in 18 cases, and the formation energies by a mean 0.09 eV (5% of their mean size) and at most 0.59 eV, in 20 cases.", "Between the atoms, a larger slab moved those differences in rev-vdW-DF2 by a mean 0.08 eV (4% of their mean size) and at most 0.37 eV, in 9 cases, and the formation energies by a mean 0.05 eV (4% of their mean size) and at most 0.20 eV, in 9 cases.", "With three times the starts, on the same potential, 1 of 119 states and 1 of 15 tops were new or over 0.05 eV lower."], "sites": [{"site_under_the_outermost_atoms_Å": 0.0, "the_guest_lies": "beside or over the vacancy, rather than in it", "formation_energy_eV": {"rev-vdW-DF2": -1.35, "RPBE": -0.63, "BEEF-vdW": -1.1, "r²SCAN+rVV10": -1.36, "range": "0.73 eV, 66% of their mean size", "signs": "agree"}, "energy_over_that_at_4.6_Å_eV": {"rev-vdW-DF2": -4.99, "RPBE": -4.87, "BEEF-vdW": -4.83, "r²SCAN+rVV10": -5.31, "range": "0.48 eV, 10% of their mean size", "signs": "agree"}, "in_rev-vdW-DF2": {"move_off_the_site_Å": 1.34, "height_over_the_clean_face's_outermost_atoms_Å": 1.2, "nearest_neighbours_Å": {"Ru": [2.74, 2.86, 2.93, 3.22]}, "bader_charge_e": -0.15, "largest_move_of_a_film_atom_Å": 0.08, "it_and_its_neighbours_Å": "I 0.00 0.00 1.20; Ru 1.18 -1.57 -0.70; Ru -1.48 -1.55 -0.69; Ru 2.62 0.59 0.02; Ru -2.92 0.59 0.00"}}, {"site_under_the_outermost_atoms_Å": 0.7, "the_guest_lies": "beside or over the vacancy, rather than in it", "formation_energy_eV": {"rev-vdW-DF2": -1.54, "RPBE": -0.89, "BEEF-vdW": -1.27, "r²SCAN+rVV10": -1.63, "range": "0.74 eV, 56% of their mean size", "signs": "agree"}, "energy_over_that_at_4.6_Å_eV": {"rev-vdW-DF2": -5.19, "RPBE": -5.13, "BEEF-vdW": -5.0, "r²SCAN+rVV10": -5.59, "range": "0.59 eV, 11% of their mean size", "signs": "agree"}, "in_rev-vdW-DF2": {"move_off_the_site_Å": 1.87, "height_over_the_clean_face's_outermost_atoms_Å": 1.19, "nearest_neighbours_Å": {"Ru": [2.81, 2.81, 2.81, 2.81, 3.35, 3.35]}, "bader_charge_e": -0.13, "largest_move_of_a_film_atom_Å": 0.05, "it_and_its_neighbours_Å": "I 0.00 0.00 1.19; Ru 1.37 -2.13 -0.02; Ru 1.37 2.13 -0.02; Ru -1.37 2.13 -0.02; Ru -1.37 -2.13 -0.02; Ru 2.75 0.00 -0.72; Ru -2.75 0.00 -0.72"}}, {"site_under_the_outermost_atoms_Å": 3.0, "the_guest_lies": "in the site", "formation_energy_eV": {"rev-vdW-DF2": 3.79, "RPBE": 4.37, "BEEF-vdW": 3.85, "r²SCAN+rVV10": 4.15, "range": "0.58 eV, 14% of their mean size", "signs": "agree"}, "energy_over_that_at_4.6_Å_eV": {"rev-vdW-DF2": 0.15, "RPBE": 0.13, "BEEF-vdW": 0.12, "r²SCAN+rVV10": 0.19, "range": "0.07 eV, 47% of their mean size", "signs": "agree"}, "in_rev-vdW-DF2": {"move_off_the_site_Å": 0.02, "height_over_the_clean_face's_outermost_atoms_Å": -3.02, "nearest_neighbours_Å": {"Ru": [2.72, 2.72, 2.73, 2.73, 2.73, 2.73, 2.77, 2.77, 2.78, 2.78, 2.84, 2.84]}, "bader_charge_e": 0.18, "largest_move_of_a_film_atom_Å": 0.15, "it_and_its_neighbours_Å": "I 0.00 0.00 -3.02; Ru 0.00 -2.19 -4.62; Ru 0.00 2.19 -4.62; Ru -1.39 -2.19 -2.17; Ru 1.39 -2.19 -2.17; Ru 1.39 2.19 -2.17; Ru -1.39 2.19 -2.17; Ru 1.40 0.00 -5.41; Ru -1.40 0.00 -5.41; Ru 2.78 0.00 -2.97; Ru -2.78 0.00 -2.97; Ru 1.38 0.00 -0.54; Ru -1.38 0.00 -0.54"}}, {"site_under_the_outermost_atoms_Å": 4.6, "the_guest_lies": "in the site", "formation_energy_eV": {"rev-vdW-DF2": 3.64, "RPBE": 4.24, "BEEF-vdW": 3.73, "r²SCAN+rVV10": 3.96, "range": "0.60 eV, 15% of their mean size", "signs": "agree"}, "in_rev-vdW-DF2": {"move_off_the_site_Å": 0.05, "height_over_the_clean_face's_outermost_atoms_Å": -4.55, "nearest_neighbours_Å": {"Ru": [2.72, 2.72, 2.72, 2.72, 2.74, 2.74, 2.78, 2.78, 2.81, 2.81, 2.83, 2.83]}, "bader_charge_e": 0.12, "largest_move_of_a_film_atom_Å": 0.14, "it_and_its_neighbours_Å": "I 0.00 0.00 -4.55; Ru -1.38 2.19 -5.37; Ru -1.38 -2.19 -5.37; Ru 1.38 -2.19 -5.37; Ru 1.38 2.19 -5.37; Ru 0.00 2.19 -2.91; Ru 0.00 -2.19 -2.91; Ru -2.78 0.00 -4.56; Ru 2.78 0.00 -4.56; Ru -1.39 0.00 -2.11; Ru 1.39 0.00 -2.11; Ru -1.38 0.00 -7.01; Ru 1.38 0.00 -7.01"}}], "doubts": ["Some of these results are doubtful; see the notes after them."], "notes_on_the_results": {"doubts": ["The state at 0.0 Å isn't the lowest that was found. A structure with the guest over 2.4 Å from the site lies 0.10 eV lower, in rev-vdW-DF2 on the structures' mesh, and such structures weren't sought for themselves."]}, "run_times": ["rev-vdW-DF2 single points on a crystal at several volumes in VASP (2 atoms): 370 s on 16 vCPUs (AMD EPYC).", "RPBE single points on a crystal at several volumes in VASP (2 atoms): 45 s on 16 vCPUs (AMD EPYC).", "BEEF-vdW single points on a crystal at several volumes in VASP (2 atoms): 384 s on 16 vCPUs (AMD EPYC).", "r²SCAN+rVV10 single points on a crystal at several volumes in VASP (2 atoms): 132 s on 16 vCPUs (AMD EPYC).", "a search with the learned potential PET-MAD, 5 runs (60 atoms): 47 to 111 s each on 16 vCPUs (AMD EPYC).", "rev-vdW-DF2 relaxation of a slab in VASP, with the learned potential PET-MAD choosing the steps, 8 runs (60 atoms): 1,066 to 2,551 s each on 16 vCPUs (AMD EPYC).", "rev-vdW-DF2 single point on a slab in VASP, with Bader's charges by critic2, 5 runs (60 atoms): 964 to 1,452 s each on 16 vCPUs (AMD EPYC).", "RPBE, BEEF-vdW and r²SCAN+rVV10 single points on a slab in VASP, 5 runs (60 atoms): 2,669 to 7,821 s each on 16 vCPUs (AMD EPYC).", "rev-vdW-DF2 test for spin in VASP, 5 runs (60 atoms): 1,815 to 3,825 s each on 16 vCPUs (AMD EPYC).", "rev-vdW-DF2 relaxation of a molecule, and its single points in four functionals, in VASP, 2 runs (2 atoms): 132 to 291 s each on 16 vCPUs (AMD EPYC, Intel Xeon)."]}